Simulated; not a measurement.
{"formula": "Tl2S", "space_group": "R3", "property": "the gap and the moments in a hybrid functional", "method": {"name": "a hybrid functional, starting from the crystal as relaxed in r²SCAN+rVV10", "program": "dft", "settings": {"hybrid": "PBE0"}, "run_in": "PBE0", "as_run": ["The DFT code calculated the crystal as relaxed in r²SCAN+rVV10, with no atom moved, in PBE0, which has 25% exact exchange at every range, with the rest of exchange and correlation from PBE."], "in_general": "Bands and any moments are made self-consistent in the hybrid from the ground state's magnetic order, with atoms held and without spin–orbit coupling. The less a crystal screens, the more exact exchange it needs. In our tests against 125 nonmagnetic solids' measured gaps, HSE06 was mostly nearer where PBE0 gave under 5 eV, which averaged 0.5 too wide. PBE0 was nearer above. Beyond 6.5 eV both fell short. The DFT code gives the levels and the moments, and our own scripts find the band edges among them.", "caveats": ["Spin–orbit coupling, which is left out, may narrow this gap. In our tests on 202 insulators with thallium, pooled over methods from PBE and r²SCAN to hybrids and G₀W₀, it took 0.15 eV off the gap in the median, and up to 1.0."]}, "notes": ["The DFT code calculated the crystal as relaxed in r²SCAN+rVV10, with no atom moved, in PBE0, which has 25% exact exchange at every range, with the rest of exchange and correlation from PBE."], "values": {"band_gap_by_PBE0_in_eV": 1.92}, "structure": {"cell": {"a": 12.185, "c": 18.175}, "sites": [["Tl", "9b", 0.0758, 0.8754, 0], ["Tl", "9b", 0.0918, 0.5611, 0.9788], ["Tl", "9b", 0.0926, 0.5666, 0.3093], ["Tl", "9b", 0.197, 0.4231, 0.8488], ["Tl", "9b", 0.202, 0.0775, 0.8268], ["Tl", "9b", 0.2041, 0.0809, 0.4933], ["S", "3a", 0, 0, 0.1147], ["S", "3a", 0, 0, 0.3818], ["S", "3a", 0, 0, 0.7142], ["S", "9b", 0.0021, 0.6601, 0.1021], ["S", "9b", 0.0074, 0.3413, 0.7239]], "relaxed_in": "r²SCAN+rVV10", "starting_structure": "a measured one from the Crystallography Open Database"}, "notes_on_the_results": {"notes": ["Band gap (PBE0): 1.92 eV, indirect, from Γ to a point near k = (0.15, 0.26, 0.78). The least direct gap is 2.08 eV, at a point near k = (0.12, 0.16, 0.35). Spin–orbit coupling, which is left out, may narrow this gap. In our tests on 202 insulators with thallium, pooled over methods from PBE and r²SCAN to hybrids and G₀W₀, it took 0.15 eV off the gap in the median, and up to 1.0. r²SCAN+rVV10's own gap is 1.16 eV, and its least direct gap is 1.29 eV. Here k is in the reciprocal axes of the conventional cell."]}, "run_times": {"this_calculation": ["PBE0 single point with band energies (27 atoms, 3×3×3 k-mesh, bands at 4 k-points): 73 s on 32 vCPUs (AMD EPYC)."]}}